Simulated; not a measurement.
{"property": "migration barrier of a dopant or an impurity", "host": "Y2O3", "host_structure": "bixbyite", "guest": "Cl", "defect": "interstitial Cl", "charge": -1, "unpaired_electrons": 0, "choice_of_charge": "A rough first look in r²SCAN tried the charges +1 and −1. This one was taken as the lowest of those over part of the gap. It needn't be the stable one at a given Fermi level.", "definition": "The highest point of the lowest path that was found on which the guest can travel without end in at least one direction, counted from the defect's lowest form (a form is a relaxed local minimum), at a fixed charge and spin. As for diffusion in equilibrium, the path needn't pass through that form, though a guest that starts there has to get out of it first. The guest may take a host atom's site while that atom stays beside it (within 3.3 Å for the lowest form, unless the path has a lower one, and about 4.7 Å on the way, or 0.3 Å more in the larger cell). It leaves out the energy to form the defect, and any trapping at others.", "method": "Plane-wave PAW DFT in our DFT code, on the host's r²SCAN lattice, with the supercell fixed and all atoms free. Forms were relaxed from many starts and joined by climbing-image elastic bands, in r²SCAN at 420 eV, in 80 sites with one mean-value k-point. The search then went on from its low forms and hops in 320 sites with the Γ point. In all it took 130 relaxations and 66 bands in r²SCAN. r²SCAN's barrier is from single points on the deciding structures, at 520 eV with one mean-value k-point. HSE06's adds to each of those the change from r²SCAN to HSE06 in the 80-site cell, where both relaxed the forms and the bands. HSE06 had no search of its own. The barrier has no spin polarisation. Single points at 420 eV, with the searches' k-points, then tested the lowest form and the highest saddle against r²SCAN's triplet and, if that lay under 2.5 eV above, against a start with opposite spins. Warnings about magnetism can come from those. A charged cell has a uniform background, and no correction, which would nearly cancel in a barrier. There is no zero-point, thermal, spin–orbit or added dispersion term.", "known_errors": "Against measured barriers of interstitials, r²SCAN missed 13 in covalent semiconductors, mostly silicon, by 0.11 eV on average (at worst 0.75 too low); 5 of H, Li and He in TiO₂, SnO₂ and In₂O₃ by 0.42 eV on average (at worst 1.15 too low); and 10 loosely measured ones, most in nitrides, by 0.43 eV on average (at worst 1.15 too low). HSE06 did about as well. None was of a halogen or in HfO₂, ZrO₂ or Al₂O₃, and a measured barrier can include trapping or be along a harder direction. The search can miss a lower form or path. A second one, with other random starts and twice the effort, moved 3 of 97 barriers by over 0.1 eV. VASP, on the same structures, came within 0.02 eV of 18 r²SCAN barriers of closed-shell defects in hosts with a gap, on average, and 0.11 at worst.", "migration_barrier_eV": {"r2SCAN": 1.96, "HSE06": 1.94}, "r2SCAN_barrier_is_for_travel": "in all three dimensions", "directions": {"about": "These are r²SCAN's as relaxed, and those by extent count from form A. Directions and planes are in the conventional cell, and stand for their equivalents, which together may span more dimensions than one path does. All but the lowest had a lighter search, and so are upper bounds.", "r2SCAN_barriers_by_extent_of_travel_eV": {"in all three dimensions": 1.96}}, "path": {"about": "Structures and energies here are r²SCAN's as relaxed, before the final single points, and energies count from form A. A letter stands for all of a form's copies by symmetry, and a hop may be taken either way. Up to five of the lowest forms are listed, with those on the path. Other atoms than those named may lie well off their sites.", "forms": {"A": {"r2SCAN_energy_eV": 0.0, "is": "Cl 0.6 Å from a site of O, with a displaced O atom 2.7 Å from it. Nearest to the guest are 4 Y at 2.46 to 2.80 Å, 1 O at 2.72 Å and 5 O at 2.93 to 3.06 Å."}, "B": {"r2SCAN_energy_eV": 0.07, "is": "Cl 0.6 Å from a site of O, with a displaced O atom 2.8 Å from it. Nearest to the guest are 2 Y at 2.46 to 2.51 Å, 2 Y at 2.72 to 2.80 Å and 5 O at 2.78 to 3.07 Å."}, "C": {"r2SCAN_energy_eV": 0.3, "is": "Cl between the sites. Nearest to the guest are 4 Y at 2.52 to 2.58 Å and 6 O at 2.66 to 2.75 Å."}, "D": {"r2SCAN_energy_eV": 0.61, "is": "Cl between the sites. Nearest to the guest are 6 O at 2.63 to 2.64 Å and at least 6 Y at 2.69 to 2.71 Å."}, "E": {"r2SCAN_energy_eV": 1.65, "is": "Cl between the sites, with a displaced O atom 3.2 Å from it. Nearest to the guest are 3 Y at 2.50 to 2.71 Å and 2 O at 2.82 to 2.88 Å."}}, "hops": [{"hop": 1, "between": ["B", "A"], "largest_moves": "O by 2.5 Å, O by 2.4 Å and Cl by 1.2 Å", "r2SCAN_energies_along_it_eV": [0.07, 0.65, 1.08, 1.52, 1.96, 1.71, 1.16, 0.3, 0.0], "is_the_highest": true}, {"hop": 2, "between": ["B", "C"], "largest_moves": "O by 2.2 Å and Cl by 1.8 Å", "r2SCAN_energies_along_it_eV": [0.07, 0.22, 0.57, 0.9, 0.69, 0.41, 0.33, 0.3]}, {"hop": 3, "between": ["C", "A"], "largest_moves": "O by 2.3 Å and Cl by 2.0 Å", "r2SCAN_energies_along_it_eV": [0.3, 0.39, 0.6, 0.77, 0.93, 0.78, 0.33, 0.0]}], "a_sequence_of_hops_that_repeats": [1, 2, 3], "at_the_highest_saddle": "Nearest to the guest are 4 Y at 2.55 to 2.73 Å and 6 O at 2.85 to 3.15 Å.", "in_HSE06": "Its value is from another path than this one, which comes close in r²SCAN."}, "r2SCAN_as_relaxed_by_sites_in_the_supercell_eV": {"80": 1.79, "320": 1.96, "80, for the larger cell's form and saddle": 1.8}, "structures": {"about": "The cells are the host's r²SCAN ones. The atoms are those within 4.5 Å of the guest, in Å from it, as r²SCAN relaxed them. The saddle needn't lie beside the lowest form.", "space_group": "Ia-3 (206)", "conventional_cell_ang": [[10.609, 0.0, 0.0], [0.0, 10.609, 0.0], [0.0, 0.0, 10.609]], "supercell_ang": [[-10.609, 10.609, 10.609], [10.609, -10.609, 10.609], [10.609, 10.609, -10.609]], "lowest_form": ["Cl 0.00 0.00 0.00", "Y 1.67 0.47 -1.74", "Y -1.74 0.38 1.76", "Y 1.36 -1.90 1.34", "O -2.52 -1.01 0.15", "Y -1.21 -2.17 -1.31", "O 2.71 -1.05 -0.35", "O 0.29 -0.91 -2.86", "O 2.41 1.85 0.00", "O -0.16 -1.07 2.84", "O -2.55 1.70 0.11", "O 0.19 1.84 2.48", "O 0.06 1.97 -2.49", "O 0.21 -3.38 0.14", "Y -1.66 3.09 -1.35", "O 2.78 -0.59 2.55", "Y 1.26 3.39 1.25", "O -2.61 -1.07 -2.60", "Y -1.32 0.47 -3.70", "Y -3.84 0.28 -1.17", "Y 3.94 0.47 0.92", "Y 1.22 0.46 3.91", "O -0.08 4.29 -0.33", "O -3.19 -0.97 2.74", "O -2.89 1.80 -2.80", "O -2.62 -3.60 -0.45", "O 2.99 1.68 -2.91"], "highest_saddle": ["Cl 0.00 0.00 0.00", "Y -1.23 -0.89 -2.04", "Y 1.89 -0.81 1.52", "Y -0.78 2.04 1.44", "Y 1.68 1.58 -1.47", "O -2.75 -0.49 -0.58", "O 0.60 0.63 2.80", "O 2.99 0.72 0.21", "O 0.24 0.74 -3.00", "O 0.56 3.07 -0.19", "O -1.31 -2.74 -0.82", "O 0.36 -2.28 2.34", "O 2.65 -2.15 -0.14", "O -2.32 0.78 2.40", "O 0.67 -2.19 -2.75", "Y -1.02 -0.79 3.53", "O -2.32 3.02 0.24", "Y -1.26 -3.48 1.18", "Y -3.75 -0.67 1.22", "O -2.75 0.68 -2.91", "O 3.13 0.28 -2.69", "Y 1.45 -3.71 -1.34", "O -2.58 -2.15 2.58", "Y -3.63 1.97 -1.35", "Y 4.25 -0.80 -1.05", "O 0.15 3.55 2.69", "Y 1.62 -0.77 -4.11"]}, "warnings_in_any_run_including_those_set_aside": {"cutoff_below_recommended": "The cutoff of 420 eV is below the recommended 500 eV.", "changed_orbitals": "An atom's p, d or f electrons moved to other orbitals or atoms between two SCF runs.", "neb_end_point": "The last end point is at least 1.540 eV higher than another geometry on the same side of the energy maximum, so the barrier from this end point is underestimated.", "lost_moment": "An atom or the cell lost its initial magnetic moment."}, "run_times": ["a first look at one charge, with several r²SCAN relaxations side by side, in our DFT code (81 atoms): 237 s on 16 vCPUs (AMD EPYC).", "a stretch of the search, which is many r²SCAN relaxations and elastic bands, in our DFT code, 3 runs (81 to 321 atoms): 834 to 6,501 s each on 16 vCPUs (AMD EPYC).", "r²SCAN single point, in our DFT code, 2 runs (81 atoms): 31 to 35 s each on 16 vCPUs (AMD EPYC, Intel Xeon).", "r²SCAN single point, at the higher cutoff and on the finer mesh, in our DFT code, 6 runs (321 atoms): 145 to 199 s each on 16 vCPUs (AMD EPYC).", "relaxations in r²SCAN and then in HSE06, in our DFT code, 2 runs (81 atoms): 76 to 79 s each on 16 vCPUs (AMD EPYC).", "elastic bands in r²SCAN and then in HSE06, with their ends' relaxations, in our DFT code, 4 runs (81 atoms): 316 to 513 s each on 16 vCPUs (AMD EPYC).", "HSE06 single point, in our DFT code (81 atoms): 71 s on 16 vCPUs (AMD EPYC).", "r²SCAN single points that test a closed shell against spin-polarised states, in our DFT code, 3 runs (81 to 321 atoms): 60 to 397 s each on 16 vCPUs (AMD EPYC)."]}